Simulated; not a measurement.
{"material": "amorphous Pr₀.₆Sc₀.₄O₁.₅ on 4H-SiC", "family": "amorphous insulators on GaN and silicon carbide", "design": {"channel": "4H-SiC", "host": "Pr", "guest": "Sc", "share": 0.4, "nitrogen": 0}, "what": "one cell of amorphous Pr₀.₆Sc₀.₄O₁.₅", "formula": "Pr24Sc16O60", "method": "Quenched from the melt with the learned potential PET-MAD, which also gave the vibrations, and relaxed with its cell in r²SCAN (our DFT code). The gap with vibrations is from one snapshot, so its difference from the gap at rest is noisy. A gap is at Γ. It passes over one filled level for every 20 anions, and up to as many empty ones that are spread over fewer than ten atoms. The optical permittivity is from r²SCAN in VASP.", "check_against_measurements": {"summary": "Barriers for holes were compared with 18 photoemission values from three groups, mostly of simple oxides on GaN. A change of insulator within one group's values was 0.63 eV off, against 1.03 eV for predicting no change, but among the metal oxides alone it was hardly better than predicting no change. Barriers for electrons failed the same check (1.6 eV off, no better than no change), and oxynitrides, the interface's own dipole and the other properties are unchecked.", "properties": {"barrier for holes": {"bar": "missed, with an error in a change of 0.63 eV, where 0.5 was allowed and predicting no change gives 1.03", "least_change_taken_as_resolved": "0.65 eV"}}, "failed": {"barrier for electrons": "an error in a change of 1.63 eV, against a bar of 0.50 and 1.60 for predicting no change"}}, "known_limit": "Against 12 measured cases on GaN and SiC, ten of this method's conduction edges were within about 0.8 eV, as often high as low. MgO's was about 3 eV too low, and that of an oxide of Al and Ti 1.5 eV too high. So a change in the barrier for electrons between insulators was no better than predicting none. Where our DFT code holds a lanthanide's 4f shell in the core, it uses pslibrary's PAW files with an added f projector. That projector was set by agreement with VASP, so a repeat in VASP isn't wholly independent.", "caveats": ["The learned potential treated Pr as La. DFT has Pr with its 4f shell in the core, so the edges leave out any 4f levels.", "By our own rule, a cell is partly crystallised if its cations' strongest Bragg peak is over half a perfect crystal's. Glassy ones have 0.15 to 0.4 of it, and some lie between.", "The hybrid's gaps of these glasses can miss those of real films by about 2 eV either way. Silica's is 9.9 eV against a measured 8.9 (Afanas'ev and Stesmans, 2000), and MgO's barriers on GaN are 2.3 eV for holes and 0.1 for electrons, against a measured 1.2 and 2.8 (Supardan and colleagues, 2019)."], "quench_ps": 14.1, "partly_crystallised": false, "density_g_cm3": 5.451, "optical_permittivity_zz": 4.123, "gap_ev": {"r2scan": 3.841, "hse06": 4.829, "dielectric_dependent_pbe0": 5.504, "dielectric_dependent_pbe0_with_vibrations": 5.233}, "cations": {"Pr": {"anions_around": 6.5, "median_bond_angstrom": 2.452}, "Sc": {"anions_around": 5.688, "median_bond_angstrom": 2.096}}, "largest_force_left_ev_angstrom": 0.022, "structure_from_learned_potential": {"lattice_angstrom": [[11.639, 0.0, 0.0], [0.0, 11.639, 0.0], [0.0, 0.0, 11.639]], "sites_fractional": [["Pr", 0.4086, 0.2852, 0.027], ["Pr", 0.8942, 0.5838, 0.0666], ["Pr", 0.1451, 0.4903, 0.9179], ["Sc", 0.6311, 0.7695, 0.0239], ["Sc", 0.2534, 0.6808, 0.7125], ["O", 0.0638, 0.8654, 0.4205], ["O", 0.9159, 0.069, 0.4838], ["Pr", 0.5164, 0.9245, 0.5065], ["O", 0.4548, 0.4674, 0.4296], ["O", 0.945, 0.1179, 0.8914], ["O", 0.2212, 0.6393, 0.3963], ["O", 0.5875, 0.5018, 0.6574], ["O", 0.8449, 0.4087, 0.5279], ["Pr", 0.5842, 0.0471, 0.0916], ["O", 0.4295, 0.7611, 0.419], ["O", 0.3189, 0.5766, 0.0849], ["O", 0.6277, 0.2643, 0.977], ["O", 0.7681, 0.2191, 0.7241], ["Sc", 0.0326, 0.8696, 0.2445], ["O", 0.2731, 0.051, 0.7687], ["Sc", 0.2597, 0.8134, 0.4157], ["O", 0.3391, 0.5778, 0.6005], ["Pr", 0.0243, 0.3137, 0.5374], ["O", 0.5659, 0.9116, 0.9363], ["Pr", 0.9357, 0.7385, 0.798], ["O", 0.2798, 0.9876, 0.4475], ["Sc", 0.2702, 0.4712, 0.4606], ["Pr", 0.7445, 0.7552, 0.2886], ["O", 0.8019, 0.7628, 0.9885], ["O", 0.4445, 0.1117, 0.9374], ["O", 0.2785, 0.3329, 0.88], ["O", 0.6873, 0.2781, 0.3722], ["O", 0.0684, 0.6833, 0.9646], ["Sc", 0.7242, 0.708, 0.5569], ["O", 0.0271, 0.3414, 0.8667], ["Sc", 0.4325, 0.6045, 0.9576], ["Pr", 0.599, 0.1322, 0.8055], ["Sc", 0.3863, 0.9573, 0.8666], ["O", 0.5626, 0.7552, 0.6209], ["O", 0.0898, 0.4674, 0.4558], ["Pr", 0.6756, 0.3298, 0.5816], ["O", 0.7153, 0.8745, 0.4877], ["O", 0.0873, 0.6211, 0.7176], ["O", 0.6234, 0.8665, 0.1677], ["O", 0.068, 0.0607, 0.2709], ["Pr", 0.1627, 0.6159, 0.2069], ["Pr", 0.8981, 0.0537, 0.6999], ["Pr", 0.8422, 0.2856, 0.9374], ["O", 0.8694, 0.7075, 0.4588], ["O", 0.0511, 0.9074, 0.8397], ["Pr", 0.1268, 0.2993, 0.2402], ["O", 0.9507, 0.8569, 0.6365], ["O", 0.0651, 0.4643, 0.1145], ["Pr", 0.4882, 0.2719, 0.3394], ["O", 0.4887, 0.1259, 0.4737], ["O", 0.7831, 0.0916, 0.1021], ["O", 0.7625, 0.4944, 0.9156], ["O", 0.5591, 0.6999, 0.8675], ["O", 0.2994, 0.9267, 0.0149], ["Sc", 0.647, 0.4342, 0.0517], ["Pr", 0.8045, 0.4335, 0.3254], ["Sc", 0.1571, 0.8361, 0.9615], ["O", 0.1694, 0.2109, 0.4268], ["O", 0.7548, 0.6904, 0.7293], ["O", 0.2071, 0.7979, 0.5904], ["O", 0.1016, 0.0779, 0.6265], ["Pr", 0.8822, 0.9593, 0.9974], ["Sc", 0.1611, 0.9275, 0.7013], ["Pr", 0.1469, 0.1761, 0.888], ["Sc", 0.8949, 0.8919, 0.4725], ["O", 0.5013, 0.2504, 0.6865], ["O", 0.5537, 0.6273, 0.086], ["O", 0.9499, 0.292, 0.3349], ["O", 0.0604, 0.9243, 0.0776], ["O", 0.6434, 0.6261, 0.4281], ["O", 0.5069, 0.9653, 0.7152], ["O", 0.9776, 0.7032, 0.2177], ["O", 0.2116, 0.8262, 0.243], ["O", 0.2693, 0.8231, 0.8146], ["Pr", 0.8511, 0.1236, 0.2959], ["Pr", 0.322, 0.1543, 0.5863], ["Pr", 0.452, 0.5689, 0.2474], ["Sc", 0.1085, 0.0478, 0.442], ["O", 0.2645, 0.346, 0.5915], ["O", 0.2114, 0.1969, 0.0789], ["O", 0.7584, 0.9513, 0.797], ["O", 0.4375, 0.1435, 0.1913], ["O", 0.5181, 0.4649, 0.9106], ["O", 0.3107, 0.5754, 0.8371], ["Pr", 0.0507, 0.6593, 0.5152], ["Pr", 0.3977, 0.4192, 0.7285], ["O", 0.8679, 0.9175, 0.2914], ["Pr", 0.2586, 0.021, 0.1792], ["Sc", 0.652, 0.5661, 0.8047], ["Sc", 0.6207, 0.8398, 0.7723], ["Sc", 0.4925, 0.6211, 0.5257], ["O", 0.5256, 0.3966, 0.1731], ["O", 0.8044, 0.3778, 0.1155], ["O", 0.751, 0.583, 0.197], ["O", 0.2784, 0.425, 0.2862]]}, "structure_after_r2scan": {"lattice_angstrom": [[11.431, 0.163, 0.102], [0.163, 11.328, 0.104], [0.102, 0.104, 11.91]], "sites_fractional": [["Pr", 0.4172, 0.2882, 0.0219], ["Pr", 0.8976, 0.581, 0.0658], ["Pr", 0.1534, 0.49, 0.9443], ["Sc", 0.6389, 0.7699, 0.0205], ["Sc", 0.2527, 0.6792, 0.7104], ["O", 0.0725, 0.8706, 0.4145], ["O", 0.9227, 0.0831, 0.4787], ["Pr", 0.5149, 0.9252, 0.5098], ["O", 0.4607, 0.4595, 0.432], ["O", 0.9355, 0.1205, 0.8847], ["O", 0.2355, 0.6368, 0.3956], ["O", 0.5791, 0.4889, 0.663], ["O", 0.8238, 0.3989, 0.5241], ["Pr", 0.5925, 0.0536, 0.083], ["O", 0.4424, 0.7538, 0.4104], ["O", 0.3011, 0.5761, 0.0865], ["O", 0.6226, 0.2275, 0.9649], ["O", 0.7517, 0.1987, 0.6983], ["Sc", 0.0414, 0.8885, 0.2428], ["O", 0.2626, 0.0547, 0.7767], ["Sc", 0.27, 0.8145, 0.4117], ["O", 0.3393, 0.5739, 0.5995], ["Pr", 0.0074, 0.3093, 0.5246], ["O", 0.5795, 0.9161, 0.93], ["Pr", 0.9279, 0.7394, 0.7937], ["O", 0.2989, 0.9874, 0.4532], ["Sc", 0.2673, 0.4621, 0.4671], ["Pr", 0.7598, 0.7634, 0.2884], ["O", 0.8095, 0.7602, 0.972], ["O", 0.4238, 0.0971, 0.9521], ["O", 0.279, 0.3324, 0.8838], ["O", 0.6804, 0.2713, 0.3607], ["O", 0.0587, 0.6811, 0.9593], ["Sc", 0.7318, 0.7015, 0.5505], ["O", 0.017, 0.3517, 0.9103], ["Sc", 0.4229, 0.6148, 0.9635], ["Pr", 0.6007, 0.1149, 0.8019], ["Sc", 0.3845, 0.9517, 0.8652], ["O", 0.5653, 0.7487, 0.6149], ["O", 0.0873, 0.4754, 0.4577], ["Pr", 0.6472, 0.3071, 0.5687], ["O", 0.715, 0.875, 0.4771], ["O", 0.0855, 0.6275, 0.7134], ["O", 0.6571, 0.8722, 0.1524], ["O", 0.0926, 0.0676, 0.267], ["Pr", 0.1523, 0.6182, 0.2216], ["Pr", 0.9012, 0.0555, 0.6999], ["Pr", 0.8271, 0.2815, 0.9656], ["O", 0.8791, 0.7115, 0.4547], ["O", 0.0414, 0.9085, 0.8367], ["Pr", 0.1321, 0.2943, 0.2429], ["O", 0.9597, 0.8594, 0.6275], ["O", 0.063, 0.468, 0.132], ["Pr", 0.4729, 0.2689, 0.3329], ["O", 0.503, 0.1415, 0.4882], ["O", 0.7978, 0.1069, 0.0996], ["O", 0.7562, 0.4955, 0.9301], ["O", 0.56, 0.6955, 0.8683], ["O", 0.3118, 0.8819, 0.0088], ["Sc", 0.643, 0.476, 0.076], ["Pr", 0.7852, 0.4436, 0.3339], ["Sc", 0.1552, 0.8276, 0.9517], ["O", 0.1834, 0.2191, 0.4258], ["O", 0.753, 0.6748, 0.7222], ["O", 0.215, 0.8019, 0.5862], ["O", 0.1061, 0.0848, 0.618], ["Pr", 0.8881, 0.9569, 0.9963], ["Sc", 0.1569, 0.9286, 0.6992], ["Pr", 0.1406, 0.1817, 0.9003], ["Sc", 0.8978, 0.9044, 0.4695], ["O", 0.486, 0.2409, 0.7], ["O", 0.537, 0.6401, 0.091], ["O", 0.9482, 0.3039, 0.3323], ["O", 0.0734, 0.9357, 0.0698], ["O", 0.6596, 0.6115, 0.4279], ["O", 0.4994, 0.9557, 0.714], ["O", 0.9675, 0.7196, 0.2081], ["O", 0.2199, 0.8266, 0.2433], ["O", 0.2628, 0.8245, 0.8061], ["Pr", 0.8409, 0.1423, 0.2936], ["Pr", 0.3217, 0.1543, 0.6], ["Pr", 0.4348, 0.5751, 0.2561], ["Sc", 0.1241, 0.0535, 0.4378], ["O", 0.2593, 0.3463, 0.6036], ["O", 0.2126, 0.2023, 0.0798], ["O", 0.763, 0.9353, 0.7814], ["O", 0.4413, 0.1353, 0.1911], ["O", 0.5139, 0.4652, 0.9268], ["O", 0.3085, 0.5816, 0.8424], ["Pr", 0.0608, 0.6711, 0.521], ["Pr", 0.3903, 0.4195, 0.7349], ["O", 0.8746, 0.9345, 0.2935], ["Pr", 0.2735, 0.0128, 0.151], ["Sc", 0.6486, 0.5515, 0.8069], ["Sc", 0.6239, 0.827, 0.7658], ["Sc", 0.4983, 0.6104, 0.5255], ["O", 0.522, 0.4019, 0.1766], ["O", 0.7921, 0.3812, 0.1326], ["O", 0.7351, 0.5968, 0.1821], ["O", 0.2863, 0.4184, 0.2928]]}, "run_times": ["r²SCAN and HSE06 on the channel's crystal in our DFT code (8 atoms): 8 s on 16 vCPUs (Intel Xeon).", "melt, quench and vibrations of the glass with PET-MAD, 6 runs (100 atoms): 1,997 to 2,659 s each on 4 vCPUs (AMD EPYC).", "r²SCAN relaxation of the glass in our DFT code, 6 runs (100 atoms): 139 to 370 s each on 16 vCPUs (AMD EPYC, Intel Xeon).", "levels of the glass in our DFT code, once with HSE06 and twice with dielectric-dependent PBE0, 6 runs (100 atoms): 253 to 613 s each on 16 vCPUs (AMD EPYC, Intel Xeon).", "melt and quench of the insulator on the channel with PET-MAD, 10 runs (275 atoms): 753 to 2,387 s each on 16 vCPUs (AMD EPYC, Intel Xeon).", "r²SCAN relaxation of the stack in our DFT code, 10 runs (371 atoms): 237 to 922 s each on 16 vCPUs (AMD EPYC, Intel Xeon)."]}